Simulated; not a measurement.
{"film": "NiSi2", "face": "NiSi₂(111)", "precursor": "Ni(PF3)4", "co_reactants": ["SiCl4", "H2"], "about": "A calculated cycle of thermal atomic layer deposition (ALD), in growth on one face of the film itself, so it says nothing of nucleation on another material. Its values are calculated, and use a measurement only where they say so. The precursor and the process may never have been tried, and volatility wasn't calculated. * marks an adsorbed species, (g) a gas and (s) a solid. Formulas show which atoms are joined, and no multiple bonds.", "caveat": "In rev-vdW-DF2's tests of this slab with Cl, CO and an adatom, a finer k-mesh than the energies' moved an energy of adsorption by up to 0.02 eV (2.5%), a wider cell (where the site was the same) by 0.009 eV (1.1%), and more held layers by 0.01 eV (1.2%), where the percentages are of those energies' mean size.", "series": ["Thermal ALD on NiSi₂(111) with SiCl4 and then H2, in which the metal's precursor changes", "Thermal ALD on NiSi₂(111) from Ni(PF3)4, in which the co-reactant changes", "Thermal ALD from Ni(PF3)4 and SiCl4 and then H2, in which the film or its face changes"], "conditions": "Ni(PF3)4 at 10 Pa for 2 s, then SiCl4 at 100 Pa for 10 s, then H2 at 100 Pa for 10 s, each followed by 5 s in vacuum.", "method": {"slab": "The slab was cut from the crystal at rev-vdW-DF2's lattice (a = 5.437 Å), and is 10.9 Å thick, with its lowest 50% of atoms held and Si outermost. In rev-vdW-DF2 it had the lowest surface energy of 18 endings of 9 low-index faces that aren't polar, each in its smallest cell, at chemical potentials midway between those of the film's equilibria with its two neighbouring solids.", "dft": "Plane-wave PAW DFT in our DFT code. Each adsorbed fragment and each step was calculated alone on a slab about 11 to 14 Å wide. Learned potentials proposed poses and paths, and rev-vdW-DF2 gave the structures and the adsorbates' harmonic vibrations. r²SCAN+rVV10, optB88-vdW and RPBE are single points on those. optB88-vdW is close kin to rev-vdW-DF2, so their agreement shows little. RPBE has no dispersion, and can leave a molecule unbound on those structures, which acts as a false barrier to its landing, so its kinetics means little for bulky precursors.", "network": "The steps were listed by rule: the loss of each ligand, the scissions of small fragments, chosen transfers of H and of ligands, and the ways to volatile products. A step outside that list may be faster. A metal complex or silane that any of our cycles doses is taken only in the pose in which it lands, even where a step makes it on the face. Some have a form that is lower by 0.2 to about 2 eV, so such a step can be far too slow.", "rates": "Harmonic transition-state theory, on the adsorbates' own modes less a saddle's lowest, with those under 50 cm⁻¹ raised to that, and ideal gases with their full entropy. There's no tunnelling, and equivalent paths count once. Diffusion and a molecule's landing in its adsorbed state are assumed to have no barrier. An atom joins or leaves a solid, with no barrier, as a bare adatom. On a flat face a lone one usually lies well above the solid, so the last ligand may leave more easily at a real step or island. A metal atom can also do so with one of the face's O, as at a kink, and in a further run with one halogen. Either can give etching, which may or may not be real. Where DFT's layers of a compound film's own elements, or of Al or Zn, gather into islands, atoms also pass straight between those and the solids, which can speed etching as well as growth, though a step's values are a lone adatom's. Other atoms first have to leave theirs.", "simulation": "Our own mean-field rate equations, with 15 sites a nm² and nothing fitted to measurements, ran from the clean face for up to 100 cycles. Residues can go on building up for thousands, so even a growth that isn't marked as still changing may later fall, or stop. By-products never return, one with a metal, Si or B but no C or H leaves no faster than its vapour pressure in that functional allows (where it isn't also a reactant, and the calculated solids and 100 Pa of O2 can make it up; RPBE's is often many powers of ten above the others', and can give false etching), and the face keeps its structure. In a cycle, residues stay on top and block the face, and a solid that their chemical potentials favour is only noted. The precursor was also run by itself, on the steps that all its cycles on this face share, and once more with its metal's carbides, nitrides, oxides and phosphides free to grow and one atomic layer of the film within reach. Any carbon of its own can also become graphite, with no barrier, in a third such run, and in no other. In those three its own O, and its N except on a nitride, are crowded as its other fragments are. No other solid has a surface of its own, so the model can miss the growth of an oxide that ends a real window. The cycles ended sooner only where they repeated exactly, or were very slow to integrate. Any others are marked as still changing if their deposit varied by over 5% plus 0.005 atoms a nm² in the last 30, unless they swing. A swing's mean can depend on the time steps. The metal and each calculated compound of the film's two elements can grow, with no barrier to nucleation or to mixing, though a bare metal atom reaches a compound only through its pure solid, and one atomic layer of the earlier film can react in each cycle, or in the whole of a reactant's run by itself. Many windows rest on that depth. Si or B that nothing takes up stays adsorbed, so its dose limits itself by assumption. Bare foreign adatoms that are under 1e-20 a site name no solid, unless the face also holds islands of them, or bare carbon chains.", "crowding": "A fragment's binding weakens as in DFT's layers of it, or of one with the same two or more atoms other than H, and steeply beyond the densest, which a small cell can make too sharp for a large ligand. Any other, and NH3, is raised by the layer's spreading pressure times its van der Waals footprint, and if it's volatile by at most its binding. Any attraction in DFT's layers is left out, unless single atoms gather into islands. A gas with a calculated vapour pressure counts as volatile above 1e-4 Pa, a sharp switch that can itself start or stop the growth. Only this cycle's own layers lend their curves, so another cycle on this face may crowd the same fragment differently. A molecule that may lie on top of the layer takes almost no room, so one that evaporates slowly can pile up past a layer. A metal complex's saddle is raised as its reactants are, and any other by the mean of its two sides. There are no hydrogen bonds between unlike species, so NH3 and H2O are hindered too much. In 5678 of our rev-vdW-DF2 calculations of a fragment or a saddle in a layer of another, made after this rule was chosen, the mean rise was 0.52 eV, and 0.80 eV by this rule, whose mean error was 0.50 eV (77% of the rises' mean size). 40% of those layers were of O, CO, Cl or F, and 75% on pure metals. A full layer can jam, since a step's products need their whole size in it, which can give a false lack of growth. Growth can be very sensitive to those sizes: making one residue 7% smaller cut one cycle's a hundredfold, and giving fragments that differ only in H their own sizes, in place of one, moved some onsets by over 200 K, in several functionals alike. The model also assumes that H crowds only H, that bare metal atoms crowd only each other, that a co-reactant's own O, N, halogen, Si, B, Al or Zn species crowd only each other (but for O beside a halide or oxide precursor), and that all the rest crowd each other. In DFT's layers those groups do crowd each other. The assumption stands in for a real layer's defects and for reactions on top of it, so the groups' amounts can add up to more than a real face holds. One further run has a single group."}, "checks_against_measurements": ["This model missed our pass mark against published processes (70% of each outcome right, and temperatures within 50 K, better than guessing their median and 75% in order). So did an earlier version, whose cases guided its changes. It ran at its own doses, on flat faces, and is fitted to no case, but wasn't built blind to any. Growth counted, self-limited or not, at any temperature that the paper tried, unless one foreign solid stayed favoured. The figures are rev-vdW-DF2's. Its new cases are too few for a pass. Of 6 processes that grew the metal, it grew it in 3, but all of those are just old cases with one more dose. In 6 that grew an oxide or a nitride, it grew no metal, but nothing else either. For 7 precursors, its temperatures of decomposition were a mean 219 K from the published ones (42% of the absolute temperature; +162 K with its sign), or 120 K (23%; +40 K) if their carbon can become graphite, against 85 K for guessing their median. Many of the published ones are only upper bounds, and one is disputed. On the old cases, which are no test of the changes, it grew the metal in 19 of the 24 that did (RPBE in 4, and rev-vdW-DF2 in 2 if every adsorbate crowds every other), and wrongly in 3 of the 11 that didn't. It was off by 78 K (16%; +58 K) in 18 lowest reported temperatures of growth, against 47 K for guessing, and by 267 K (50%; +255 K) in 8 of decomposition, or 126 K (24%; +37 K) with graphite, against 86 K. Temperatures outside 50 to 650 °C count as those ends, and without graphite 9 of the 15 precursors didn't decompose below 650 °C. Most of the processes that grew the metal burn the ligands of Ru, Rh or Ir, and none confirms the model's growth from a chloride, or of a silicide or an aluminide.", "Against the tabulated enthalpies of 26 whole reactions of 12 precursors (halides, carbonyls and RuO₄), for each molecule of precursor, the mean absolute error was 1.57 eV (47% of the mean size) in rev-vdW-DF2, 1.59 (47%) in r²SCAN+rVV10, 1.94 (57%) in optB88-vdW and 1.76 (52%) in RPBE. Every one was too far uphill in every method, so the methods' spread doesn't show this error. VASP repeated three of them in all but RPBE, and was a further 0.05 to 0.36 eV uphill (2% to 13% of the error). In rev-vdW-DF2, 93 differences between them of over 0.3 eV (5.1 on average) were 15% off, and 95% had the right sign. So rev-vdW-DF2 missed our pass mark (0.5 eV and 15%). For 3 that burn two precursors' ligands, the mean absolute error was 5.53 eV (8.9% of the mean size) in rev-vdW-DF2, 4.46 (7.1%) in r²SCAN+rVV10, 5.67 (9.1%) in optB88-vdW and 4.88 (7.8%) in RPBE. So rev-vdW-DF2 missed our pass mark (the same).", "Against 15 barriers of small molecules on Ru, Rh, Ir and NiAl, derived from measurements (three are those of functionals that match molecular beams, one of them RPBE), the mean absolute error was 0.41 eV (46% of the mean size) in rev-vdW-DF2, 0.50 (55%) in r²SCAN+rVV10, 0.35 (39%) in optB88-vdW and 0.16 (18%) in RPBE. On average rev-vdW-DF2 put the 7 from the gas 0.56 eV (77%) too low, the 5 splittings on the surface 0.29 eV (31%) too low and the 3 recombinations 0.28 eV (22%) too high. In rev-vdW-DF2, 29 differences between them of over 0.2 eV (0.87 on average) were 58% off, and 86% had the right sign. So rev-vdW-DF2 missed our pass mark (0.2 eV and 25%, with differences under 50% off and 85% right in sign). RPBE met it. Trends between faces are barely tested. No measured case had a halogen, a precursor or a large ligand, or was on Mo or a silicide.", "Against 9 binding energies of H, O and small molecules on Ru, Rh and Ir, derived from measurements, the mean absolute error was 0.33 eV (29% of the mean size) in rev-vdW-DF2, 0.49 (43%) in r²SCAN+rVV10, 0.33 (29%) in optB88-vdW and 0.29 (25%) in RPBE. In rev-vdW-DF2, all of them were too strong. RPBE's error is mostly that of NH₃ and two alkanes, which it binds too weakly or not at all. In rev-vdW-DF2, 7 differences between them of over 0.2 eV (0.61 on average) were 25% off, and 100% had the right sign. So rev-vdW-DF2 missed our pass mark (0.2 eV and 25%, with differences under 50% off and 85% right in sign). Trends between faces are barely tested. No measured case had a halogen, a precursor or a large ligand, or was on Mo or a compound."], "this_network": {"fragments": 55, "steps": {"with a saddle": 63, "with no saddle on their lowest proposed path": 1, "with an estimated top": 2, "dropped, since a fragment of theirs falls apart by itself": 3}, "layers": 11}, "how_steps_are_given": "Each functional's list is the reaction energy and the barrier (electronic, in eV), and log10 of the rate constant per second at 200, 300 and 400 °C. All are for the bare face, and count from reactants that lie apart, so crowding changes them. A rate is the constant times each reactant's coverage, and a landing's is for one site at its dose's pressure. The bonds and the prefactor are rev-vdW-DF2's, and the prefactor goes with the electronic barrier at 300 °C. The lists of fastest steps rank only scissions, chosen transfers and desorption, and not additions or most other reverse steps, which may be faster.", "cycle": {"simulation": "rev-vdW-DF2's at 400 °C", "outcome": "no growth of NiSi2", "route": "A closed route for one unit of film, which doesn't run at any useful rate. It's pieced together from the commonest steps in any of that simulation's cycles, with a preference for taking up a co-reactant and for ordinary by-products.", "net": {"reaction": "Ni(PF3)4(g) + 2 SiCl4(g) + 4 H2(g) → NiSi2(s) + 4 PF3(g) + 8 HCl(g)", "electronic energy, and free energy at 200, 300 and 400 °C with each gas at 1 bar, in eV": {"rev-vdW-DF2": [6.78, 2.64, 1.82, 1.02], "r²SCAN+rVV10": [7.86, 3.71, 2.9, 2.1], "optB88-vdW": [7.29, 3.14, 2.33, 1.53], "RPBE": [6.0, 1.85, 1.03, 0.23]}, "agreement": "The functionals agree on the sign at 300 °C, where they differ by up to 1.87 eV, or 93% of its mean size.", "by_other_methods": {"about": "Enthalpy at 298 K, partly from measurement. The gases and the solid's free atoms are in each method, in Gaussians, with rev-vdW-DF2's vibrations. The atoms condense by their elements' measured enthalpies of sublimation (CRC Handbook, 2000), and a compound forms from its elements in rev-vdW-DF2. It has no spin–orbit coupling, whose lowering of a heavy atom would put deposition further downhill. No rate or simulation uses it. Against the tabulated enthalpies of 12 reductions of gaseous halides and oxides by H₂, the mean absolute error was 0.46 eV (20% of the mean size) in ωB97M-V, 0.55 (23%) in ωB97M(2) and 0.35 (15%) in CCSD(T). So ωB97M-V missed our pass mark (0.5 eV and 15%). On the 26 reactions by which the slabs' methods were checked, the mean absolute error was 0.72 eV (21% of the mean size) in ωB97M-V, 0.85 (25%) in ωB97M(2) and 0.32 (9.4%) in CCSD(T). On the 3 that burn ligands, the mean absolute error was 1.68 eV (2.7% of the mean size) in ωB97M-V, 1.68 (2.7%) in ωB97M(2) and 0.32 (2.1%) in CCSD(T) (on the 1 that gave a value). No scored case had Rh or Ir. The double hybrid ωB97M(2) can break down on Ni and Co complexes: it gives 4.0 eV for Ni(CO)4 → Ni + 4 CO, over twice CCSD(T)'s 1.9. No scored case had Co.", "enthalpy_at_25_°C_eV": {"CCSD(T)": 6.53, "ωB97M-V": 6.08, "ωB97M(2)": 8.58}}}, "doses": [{"dose": "Ni(PF3)4", "sum": "0.24 NiSi2(s) + Ni(PF3)4(g) → 0.04 Ni31Si12(s) + 4 PF3(g)", "steps": [{"step": "Ni(PF3)4(g) → Ni(PF3)4*", "rev-vdW-DF2": [-0.49, 0.0, 3.6, 3.5, 3.0], "r²SCAN+rVV10": [-0.58, 0.0, 3.6, 3.6, 3.5], "optB88-vdW": [-0.68, 0.0, 3.6, 3.6, 3.5], "RPBE": [0.24, 0.24, -3.7, -3.0, -2.4]}, {"step": "Ni(PF3)4* → Ni(PF3)3* + PF3*", "note": "Its top isn't a converged saddle, but is held where a learned potential's was.", "rev-vdW-DF2": [-0.12, 1.3, -0.7, 1.7, 3.4], "r²SCAN+rVV10": [0.0, 1.5, -2.8, 0.0, 1.9], "optB88-vdW": [-0.1, 1.22, 0.2, 2.5, 4.0], "RPBE": [0.61, 1.7, -4.9, -1.8, 0.4], "log10_prefactor": 13.2}, {"step": "Ni(PF3)3* → Ni(PF3)2* + PF3*", "rev-vdW-DF2": [-0.01, 0.12, 11.3, 11.5, 11.7], "r²SCAN+rVV10": [0.16, 0.16, 11.2, 11.4, 11.6], "optB88-vdW": [-0.01, 0.11, 11.4, 11.6, 11.8], "RPBE": [-0.19, 0.19, 10.6, 10.9, 11.1], "bonds_at_the_saddle": "Ni–P 2.72 Å", "log10_prefactor": 12.6}, {"step": "Ni(PF3)2* → Ni(PF3)* + PF3*", "rev-vdW-DF2": [-0.03, 0.96, 2.5, 4.3, 5.5], "r²SCAN+rVV10": [0.11, 0.94, 2.7, 4.4, 5.6], "optB88-vdW": [0.02, 1.04, 1.6, 3.6, 4.9], "RPBE": [-0.13, 1.06, 1.5, 3.4, 4.8], "bonds_at_the_saddle": "Ni–P 2.41 Å", "log10_prefactor": 12.7}, {"step": "Ni(PF3)* → Ni* + PF3*", "rev-vdW-DF2": [1.06, 1.18, 1.4, 3.5, 5.1], "r²SCAN+rVV10": [1.3, 1.42, -1.2, 1.4, 3.3], "optB88-vdW": [1.0, 1.12, 2.0, 4.1, 5.5], "RPBE": [1.09, 1.09, 2.6, 4.7, 6.1], "bonds_at_the_saddle": "Ni–P 3.63 Å", "log10_prefactor": 13.9}, {"step": "PF3* → PF3(g)", "times": "4", "rev-vdW-DF2": [0.3, 0.3, 12.9, 13.1, 13.1], "r²SCAN+rVV10": [0.34, 0.34, 12.5, 12.9, 13.1], "optB88-vdW": [0.36, 0.36, 12.3, 12.7, 13.0], "RPBE": [-0.14, 0.0, 13.0, 13.1, 13.1], "log10_prefactor": 15.8}, {"step": "Ni* → Ni(s)", "reaction_energy_eV": {"rev-vdW-DF2": 0.28, "r²SCAN+rVV10": 0.28, "optB88-vdW": 0.23, "RPBE": 0.4}}, {"step": "0.62 NiSi2(s) → 0.02 Ni31Si12(s) + Si*", "times": "0.3871", "reaction_energy_eV": {"rev-vdW-DF2": 0.3, "r²SCAN+rVV10": 0.46, "optB88-vdW": 0.2, "RPBE": 0.21}}, {"step": "2 Ni(s) + Si* → Ni2Si(s)", "times": "1/2", "reaction_energy_eV": {"rev-vdW-DF2": -1.7, "r²SCAN+rVV10": -1.8, "optB88-vdW": -1.5, "RPBE": -1.57}}, {"step": "31/7 Ni2Si(s) → 2/7 Ni31Si12(s) + Si*", "times": "0.1129", "reaction_energy_eV": {"rev-vdW-DF2": 1.33, "r²SCAN+rVV10": 1.52, "optB88-vdW": 1.13, "RPBE": 1.21}}]}, {"dose": "SiCl4", "sum": "0.04 Ni31Si12(s) + 2 SiCl4(g) → 1.24 NiSi2(s) + 8 Cl*", "steps": [{"step": "SiCl4(g) → SiCl4*", "times": "2", "rev-vdW-DF2": [-0.4, 0.0, 4.8, 4.8, 4.7], "r²SCAN+rVV10": [-0.42, 0.0, 4.8, 4.8, 4.7], "optB88-vdW": [-0.52, 0.0, 4.8, 4.8, 4.7], "RPBE": [0.23, 0.23, -1.0, -0.3, 0.2]}, {"step": "SiCl4* → SiCl3* + Cl*", "times": "2", "rev-vdW-DF2": [-1.06, 0.61, 5.9, 7.0, 7.8], "r²SCAN+rVV10": [-1.16, 0.79, 4.0, 5.4, 6.4], "optB88-vdW": [-1.07, 0.62, 5.8, 7.0, 7.8], "RPBE": [-0.8, 1.05, 1.3, 3.2, 4.5], "bonds_at_the_saddle": "Si–Cl 2.27 Å", "log10_prefactor": 12.4}, {"step": "SiCl3* → SiCl2* + Cl*", "times": "2", "rev-vdW-DF2": [0.07, 0.85, 3.6, 5.1, 6.2], "r²SCAN+rVV10": [0.15, 1.01, 1.8, 3.7, 5.0], "optB88-vdW": [0.09, 0.93, 2.7, 4.4, 5.6], "RPBE": [0.03, 1.05, 1.4, 3.3, 4.7], "bonds_at_the_saddle": "Si–Cl 2.32 Å", "log10_prefactor": 12.6}, {"step": "SiCl2* → SiCl* + Cl*", "times": "2", "rev-vdW-DF2": [-0.21, 0.19, 10.7, 11.0, 11.2], "r²SCAN+rVV10": [-0.26, 0.22, 10.4, 10.8, 11.0], "optB88-vdW": [-0.19, 0.22, 10.3, 10.7, 11.0], "RPBE": [-0.19, 0.22, 10.3, 10.7, 11.0], "bonds_at_the_saddle": "Si–Cl 2.41 Å", "log10_prefactor": 12.7}, {"step": "SiCl* → Cl* + Si*", "times": "2", "rev-vdW-DF2": [-0.56, 0.34, 9.0, 9.7, 10.1], "r²SCAN+rVV10": [-0.58, 0.38, 8.5, 9.2, 9.7], "optB88-vdW": [-0.59, 0.35, 8.9, 9.5, 10.0], "RPBE": [-0.55, 0.43, 8.1, 8.9, 9.4], "bonds_at_the_saddle": "Si–Cl 3.57 Å", "log10_prefactor": 12.6}, {"step": "0.02 Ni31Si12(s) + Si* → 0.62 NiSi2(s)", "times": "2", "reaction_energy_eV": {"rev-vdW-DF2": -0.3, "r²SCAN+rVV10": -0.46, "optB88-vdW": -0.2, "RPBE": -0.21}}]}, {"dose": "H2", "sum": "4 H2(g) + 8 Cl* → 8 HCl(g)", "steps": [{"step": "H2(g) → H2*", "times": "4", "rev-vdW-DF2": [-0.05, 0.0, 5.8, 5.7, 5.7], "r²SCAN+rVV10": [-0.04, 0.0, 5.8, 5.7, 5.7], "optB88-vdW": [-0.06, 0.0, 5.8, 5.7, 5.7], "RPBE": [0.02, 0.02, 5.8, 5.7, 5.7]}, {"step": "H2* → 2 H*", "times": "4", "rev-vdW-DF2": [-0.52, 0.8, 1.8, 3.0, 3.9], "r²SCAN+rVV10": [-0.79, 0.79, 1.9, 3.2, 4.0], "optB88-vdW": [-0.54, 0.83, 1.5, 2.8, 3.7], "RPBE": [-0.45, 0.91, 0.6, 2.1, 3.1], "bonds_at_the_saddle": "H–H 1.08 Å", "log10_prefactor": 10.1}, {"step": "Cl* + H* → HCl*", "times": "8", "rev-vdW-DF2": [1.38, 1.63, -3.2, -0.4, 1.7], "r²SCAN+rVV10": [1.62, 1.89, -6.0, -2.6, -0.3], "optB88-vdW": [1.44, 1.69, -3.9, -0.9, 1.2], "RPBE": [1.24, 1.66, -3.6, -0.6, 1.4], "bonds_at_the_saddle": "Cl–H 1.53 Å", "log10_prefactor": 14.0}, {"step": "HCl* → HCl(g)", "times": "8", "rev-vdW-DF2": [0.2, 0.2, 12.0, 12.2, 12.3], "r²SCAN+rVV10": [0.2, 0.2, 12.0, 12.2, 12.3], "optB88-vdW": [0.23, 0.23, 11.7, 11.9, 12.1], "RPBE": [-0.01, 0.0, 13.0, 13.1, 13.1], "log10_prefactor": 13.9}]}]}, "competing_reactions": {"fastest_steps_of_each_reactant_and_ligand": {"Ni(PF3)4*": [{"step": "Ni(PF3)4* → Ni(PF3)4(g)", "rev-vdW-DF2": [0.49, 0.49, 12.5, 13.1, 13.1], "r²SCAN+rVV10": [0.58, 0.58, 11.6, 12.4, 13.0], "optB88-vdW": [0.68, 0.68, 10.4, 11.5, 12.2], "RPBE": [-0.24, 0.0, 13.0, 13.1, 13.1], "log10_prefactor": 17.4}, {"step": "Ni(PF3)4* → Ni(PF3)3* + PF3*", "values": "as above"}], "SiCl4*": [{"step": "SiCl4* → SiCl4(g)", "rev-vdW-DF2": [0.4, 0.4, 12.0, 12.6, 12.9], "r²SCAN+rVV10": [0.42, 0.42, 11.8, 12.4, 12.8], "optB88-vdW": [0.52, 0.52, 10.8, 11.6, 12.1], "RPBE": [-0.23, 0.0, 13.0, 13.1, 13.1], "log10_prefactor": 16.1}, {"step": "SiCl4* → SiCl3* + Cl*", "values": "as above"}], "H2*": [{"step": "H2* → H2(g)", "rev-vdW-DF2": [0.05, 0.05, 11.3, 11.2, 11.1], "r²SCAN+rVV10": [0.04, 0.04, 11.4, 11.3, 11.2], "optB88-vdW": [0.06, 0.06, 11.1, 11.1, 11.0], "RPBE": [-0.02, 0.0, 12.0, 11.8, 11.6], "log10_prefactor": 11.6}, {"step": "H2* → 2 H*", "values": "as above"}], "PF3*": [{"step": "PF3* → PF3(g)", "values": "as above"}, {"step": "PF3* → PF2* + F*", "rev-vdW-DF2": [-0.93, 0.73, 4.8, 6.1, 7.1], "r²SCAN+rVV10": [-1.08, 0.81, 3.9, 5.4, 6.5], "optB88-vdW": [-0.98, 0.77, 4.4, 5.8, 6.8], "RPBE": [-0.94, 0.86, 3.4, 4.9, 6.1], "bonds_at_the_saddle": "P–F 1.94 Å", "log10_prefactor": 12.5}]}, "the_precursor_alone": {"about": "One dose and purge of the precursor on the clean face at 400 °C, in rev-vdW-DF2's simulation.", "gases_given_off_less_taken_up_per_nm2": {}, "left_on_each_nm2": {"Si*": 1.6}}, "by_thermodynamics": {"about": "Each reactant's most favourable overall reaction by itself or with the film, whatever its rate, among the calculated solids and this network's gases, by rev-vdW-DF2's free energy at 300 °C.", "Ni(PF3)4": {"reaction": "8 NiSi2(s) + Ni(PF3)4(g) → 9 NiSi(s) + 4 SiP(s) + 3 SiF4(g)", "electronic energy, and free energy at 200, 300 and 400 °C with each gas at 1 bar, in eV": {"rev-vdW-DF2": [-10.32, -11.58, -11.81, -12.04], "r²SCAN+rVV10": [-9.83, -11.09, -11.32, -11.55], "optB88-vdW": [-11.24, -12.51, -12.74, -12.97], "RPBE": [-9.81, -11.08, -11.31, -11.54]}, "agreement": "The functionals agree on the sign at 300 °C, where they differ by up to 1.43 eV, or 12% of its mean size."}, "SiCl4": "none", "H2": "none"}, "decomposition_in_the_gas": {"method": "Single points in Gaussian bases in our DFT code, on PBE0-D3(BJ) structures, for the single steps that a search with the learned potential OrbMol-v2 found likeliest. Saddles have transition-state theory's rates, and bonds that break without one a ceiling, from rejoining at every collision. The rates are for 10 Pa of the vapour in 100 Pa of N2, and are forward ones alone, so less is lost where the products rejoin. Surfaces, chains and routes of several steps aren't counted, and can be far faster. Against 5 measured rates of silanes' and aluminium alkyls' eliminations at high pressure, the rates were off by a mean factor of 18.1 in ωB97M-V, 19.8 in PBE0-D3(BJ) and 86.0 in r²SCAN-D4. As free-energy barriers, in ωB97M-V, 8 differences between them of over 0.2 eV (0.68 on average) were 29% off, and 100% had the right sign. So ωB97M-V missed our pass mark (tenfold, with differences under 50% off and 85% right in sign). No transition metal's rate was checked, nor the slowing at low pressure. These rates aren't in the simulation.", "Ni(PF3)4": {"fastest_at_400_°C": "Ni(PF3)4 → Ni(PF3)3 + PF3", "log10 of a ceiling on the calculated channels' forward rate per second at 200, 300 and 400 °C": {"ωB97M-V": [4.4, 6.3, 6.7], "PBE0-D3(BJ)": [3.4, 6.0, 6.6], "r²SCAN-D4": [0.8, 4.1, 6.1], "ωB97M(2)": [-0.8, 2.8, 5.3], "CCSD(T)": [2.4, 5.4, 6.5]}}, "SiCl4": {"fastest_at_400_°C": "SiCl4 → SiCl3 + Cl", "log10 of a ceiling on the calculated channels' forward rate per second at 200, 300 and 400 °C": {"ωB97M-V": [-33.7, -25.2, -19.3], "PBE0-D3(BJ)": [-31.8, -23.6, -18.0], "r²SCAN-D4": [-31.6, -23.5, -17.9], "ωB97M(2)": [-33.3, -24.9, -19.1], "CCSD(T)": [-32.7, -24.4, -18.6]}}, "H2": {"fastest_at_400_°C": "H2 → 2 H", "log10 of a ceiling on the calculated channels' forward rate per second at 200, 300 and 400 °C": {"ωB97M-V": [-39.8, -31.6, -25.8], "PBE0-D3(BJ)": [-38.0, -30.1, -24.5], "r²SCAN-D4": [-39.4, -31.3, -25.6], "ωB97M(2)": [-39.8, -31.6, -25.8], "CCSD(T)": [-40.2, -31.9, -26.1]}}}}, "simulated_growth": {"about": "Simulated every 25 °C. Growth is the metal's atoms a nm² in the last cycle, and counts from 0.15. It's unlimited, as in chemical vapour deposition, if it's over 30 or if a dose of the precursor by itself still deposits over a quarter as much after 200 to 1,900 s of it, on the shared steps, which lack any traps or routes that this cycle's add. That deposit may then still be changing, by tenfold or more. What one reactant deposits otherwise is named at about that share, and etching is a net loss of the metal. Such rates assume an endless supply of gas. Self-limited growth needn't be saturated, since the cycle may clear the residues that stop a reactant by itself. A window is where growth is self-limited, the metal's share of the deposit is within 9 at.% of the film's, the precursor doesn't go on depositing with its residues, and no foreign solid is named. One is named only if it's favoured at the end of every dose (in unlimited growth, of the precursor's), among the elements and the incomplete set of compounds, nearly all binary, that were calculated. The face also has to hold over one atom a nm² of each of its foreign elements, even if only in whole ligands, so a solid may be favoured within a window too. Of several, the one that gains most for each of its atoms is named, though another may be more stable. All four functionals put every checked deposition from a halide, a carbonyl or RuO4 too far uphill, by about half of its enthalpy's mean size, so a lack of growth, or etching, may be false even where they agree.", "rev-vdW-DF2": {"outcomes": {"50 to 650 °C": "no growth of NiSi2"}, "°C": [100, 150, 200, 250, 300, 350, 400], "Ni in a cycle": [0, 0, 0, 0, 0, 0, 0], "Si in a cycle": [0, 0, 0, 0, 0, -0.034, 0], "Ni from the precursor alone": [0, 0, 0, 0, 0, 0, 0], "still_changing_in_the_last_cycle": "650 °C", "where_the_film_loses_almost_only_Si,_which_can't_last": "350 °C", "at_400_°C_where_the_cycles_give_no_growth": {"left_on_each_nm2": {"Cl*": 0.97, "Si*": 0.074}, "most_limiting_step": "Ni(PF3)4* → Ni(PF3)3* + PF3*, in the dose and purge of Ni(PF3)4. Its barrier on the bare face is 1.30 eV. Made ten times faster both ways, it raises the growth a few cycles later from 5.6e-06 to 5.6e-05, the most of 13 tried that pile up no residue. Over the last 20 of 200 more cycles the mean growth is 5.6e-05 with that haste, and 5.6e-06 without."}}, "r²SCAN+rVV10": {"outcomes": {"50 to 650 °C": "no growth of NiSi2"}, "°C": [100, 150, 200, 250, 300, 350, 400], "Ni in a cycle": [0, 0, 0, 0, 0, 0, 0], "Si in a cycle": [0, 0, 0, 0, 0, 0, 0], "Ni from the precursor alone": [0, 0, 0, 0, 0, 0, 0], "at_400_°C_where_the_cycles_give_no_growth": {"left_on_each_nm2": {"Si*": 6.9, "Cl*": 0.82}, "most_limiting_step": "Ni(PF3)4* → Ni(PF3)3* + PF3*, in the dose and purge of Ni(PF3)4. Its barrier on the bare face is 1.50 eV. Made ten times faster both ways, it raises the growth a few cycles later from 8.3e-07 to 8.2e-06, the most of 21 tried that pile up no residue. Over the last 20 of 200 more cycles the mean growth is 8.2e-06 with that haste, and 8.2e-07 without."}}, "optB88-vdW": {"outcomes": {"50 to 650 °C": "no growth of NiSi2"}, "°C": [100, 150, 200, 250, 300, 350, 400], "Ni in a cycle": [0, 0, 0, 0, 0, 0, 0], "Si in a cycle": [0, 0, 0, -0.021, 0, 0, 0], "Ni from the precursor alone": [0, 0, 0, 0, 0, 0, 0], "where_the_film_loses_almost_only_Si,_which_can't_last": "250 to 275 °C", "at_400_°C_where_the_cycles_give_no_growth": {"left_on_each_nm2": {"Cl*": 2.0}, "most_limiting_step": "Ni(PF3)4* → Ni(PF3)3* + PF3*, in the dose and purge of Ni(PF3)4. Its barrier on the bare face is 1.22 eV. Made ten times faster both ways, it raises the growth a few cycles later from 0.00069 to 0.0069, the most of 12 tried that pile up no residue. Over the last 20 of 200 more cycles the mean growth is 0.0069 with that haste, and 0.00069 without."}}, "RPBE": {"outcomes": {"50 to 650 °C": "no growth of NiSi2"}, "°C": [100, 150, 200, 250, 300, 350, 400], "Ni in a cycle": [0, 0, 0, 0, 0, 0, 0], "Si in a cycle": [0, 0, 0, 0, 0, 0, 0], "Ni from the precursor alone": [0, 0, 0, 0, 0, 0, 0], "at_400_°C_where_the_cycles_give_no_growth": {"left_on_each_nm2": {"Si*": 1.5}}}, "rev-vdW-DF2, if every adsorbate crowds every other": {"50 to 650 °C": "no growth of NiSi2"}, "rev-vdW-DF2, if a metal atom can join or leave the film with one halogen, as at a kink": {"50 to 650 °C": "no growth of NiSi2"}}, "one_simulated_cycle": {"about": "Cycle 72 of rev-vdW-DF2's simulation at 400 °C, on each nm². Only the largest amounts are given.", "doses": [{"dose": "Ni(PF3)4", "gases_given_off_less_taken_up": {}, "left_after_its_purge": {"Cl*": 0.97, "Si*": 0.074}, "change_in_solids": {}}, {"dose": "SiCl4", "gases_given_off_less_taken_up": {"SiCl4(g)": -0.97, "SiCl2(g)": 0.95}, "left_after_its_purge": {"Cl*": 2.9}, "change_in_solids": {"NiSi(s)": 0.066}}, {"dose": "H2", "gases_given_off_less_taken_up": {"HCl(g)": 1.9, "H2(g)": -0.97, "SiCl2(g)": 0.015}, "left_after_its_purge": {"Cl*": 0.97, "Si*": 0.074}, "change_in_solids": {"NiSi(s)": -0.066}}]}, "simulated_window_up_to_400_°C": {"rev-vdW-DF2": "none", "r²SCAN+rVV10": "none", "optB88-vdW": "none", "RPBE": "none", "agreement": "No functional has one.", "rev-vdW-DF2, if every adsorbate crowds every other": "none", "rev-vdW-DF2, if a metal atom can join or leave the film with one halogen, as at a kink": "none"}}